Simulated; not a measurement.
{"material": "ZnO with Mg on 16.7% of the cation sites, as a (0001) film at 0% biaxial strain", "series": ["ZnO with n Mg on cation sites, in a cell of 48 formula units, as a film at 0% strain: the number n changes", "ZnO with 8 Mg on cation sites, in a cell of 48 formula units, as a film: the strain changes"], "method": "Plane-wave PAW DFT in our DFT code, with static nuclei, in a neutral periodic cell of 48 formula units, Zn40Mg8O48. Structures were searched with the learned potential PET-MAD, which also proposed the steps, and relaxed on r²SCAN+rVV10's forces at the k-point (¼, ¼, ¼). Values in r²SCAN, PBEsol and LDA are each relaxed again in that functional, on its own lattice, and HSE06's are single points on the r²SCAN+rVV10 structures. Energies, gaps and charges are taken on four k-points that include Γ, after a search for lower electronic states, which also tries spin in the main method, and in the others if the gap is narrow. A gap is between the last filled and the first empty level there, a defect's included. The smooth cutoff is centred at 570 eV, or 510 eV in HSE06. The film is a bulk cell with no surfaces, whose plane is held at this strain from the same composition's stress-free wurtzite phase (positive is tensile). Its height is free. The cations are in one fixed quasi-random arrangement. Coordinations are Hoppe's effective ones, with their weighted bond lengths. The dopants' and vacancies' sites aren't searched again in the reversed state, so it can differ in energy. Uniform reversal is a climbing elastic band on which the columns of atoms along c are held in step. The atoms are otherwise free. A barrier is its top over the starting state. That top wasn't tested for a second unstable direction, so a lower way may lie beside it. The polarisation is half the charge that a reversal moves along c, by Berry phases. Those phases, and the images' and the reversed state's energies, are at (¼, ¼, ¼). The steepest slope is the field along c at which the band's own path would run downhill throughout. Nothing is relaxed in a field, so it only estimates the intrinsic coercive field. Real films switch by nuclei and moving walls, at lower fields. The free path holds no atoms, and its barrier depends on the cell's size. It was searched with PET-MAD, on which its way between the saddles rests. The other methods have only the saddle that is highest in the main one.", "known_errors": ["The checks against measurements give mean differences, for r²SCAN+rVV10 unless another method is named. Our marks were set beforehand. A value's is in brackets, and changes between compositions or stresses have to be within 50% of their size, with 80% going the right way.", "The polarisation, against the remanent one of AlScN, AlBN, AlYN, AlGdN, GaScN and ZnMgO films: 7% off on 15 values (mark 10%); the changes are 37% off; 6 of 6 go the right way. This met our marks.", "The steepest slope of a uniform reversal's energy against its polarisation, in stress-free cells, against alloy films' coercive fields: 4.0 times as large on 9 values (mark 50%). This missed our marks. In clamped AlScN it's 6 times. Films switch by nuclei and moving walls.", "That slope's relative changes, against those of coercive fields: the changes are 39% off; 12 of 14 go the right way. This met our marks.", "Barriers have no measured values. Other dopants weren't checked, nor the effects of vacancies.", "VASP's r²SCAN+rVV10 differs by 1% on 6 barriers (of 228 meV per formula unit on average).", "In undoped crystals, on 24 barriers (of 409 meV per formula unit on average), the differences from the RPA are 3% for r²SCAN+rVV10, 4% for r²SCAN, 8% for PBEsol, 4% for LDA and 2% for HSE06.", "The free path is searched twice, the second time harder, and the lower sound one is kept. ", "Our DFT code warns that the Berry phases' mesh is coarse, but 2×2×4 k-points changed 7 polarisations by 0.2% at most.", "Another quasi-random arrangement of the dopants changed 12 uniform barriers by 4% on average, and 19 meV per formula unit at most."], "starting_state": {"r²SCAN+rVV10": {"a_A": 3.232, "c_A": 5.18, "c_over_a": 1.603, "mean_u": 0.3812, "least_and_most_buckling_of_a_column_A": [0.61, 0.62], "volume_per_cation_site_A3": 23.42, "by_element": {"Zn": {"coordination": 4.0, "bond_A": 1.969, "bader_charge_e": 1.28}, "Mg": {"coordination": 4.0, "bond_A": 1.959, "bader_charge_e": 1.74}, "O": {"coordination": 4.0, "bond_A": 1.967, "bader_charge_e": -1.36}}, "mean_stress_in_the_plane_GPa": 0.0}, "gap_eV": {"r²SCAN+rVV10": 1.62, "HSE06": 2.96}}, "uniform_reversal": {"by the layered hexagonal structure": {"motion": "Each buckled layer flattens, and buckles the other way.", "barrier_meV_per_formula_unit": {"r²SCAN+rVV10": 225.6, "r²SCAN": 225.6, "PBEsol": 221.4, "LDA": 239.1, "HSE06": 260.6}, "polarisation_uC_per_cm2": {"r²SCAN+rVV10": 84.1, "r²SCAN": 83.6, "PBEsol": 84.2, "LDA": 86.6}, "steepest_slope_as_a_field_there_and_back_MV_per_cm": {"r²SCAN+rVV10": [25.9, 25.9], "r²SCAN": [26.0, 25.9], "PBEsol": [25.5, 25.5], "LDA": [27.6, 27.6]}, "reversed_state's_energy_meV_per_formula_unit": {"r²SCAN+rVV10": -0.1, "r²SCAN": -0.1, "PBEsol": -0.1, "LDA": -0.1}, "r²SCAN+rVV10": {"anions'_mean_travel_against_the_cations_A": 1.231, "effective_charge_of_an_anion_over_that_travel_e": -2.0, "images": {"charge_switched_uC_per_cm2": [0.0, 5.0, 13.9, 28.0, 45.8, 64.7, 84.1, 103.9, 123.0, 140.6, 154.5, 163.3, 168.2], "energy_meV_per_formula_unit": [0.0, 8.5, 36.8, 87.1, 152.1, 205.5, 225.9, 204.6, 150.0, 85.8, 35.9, 8.2, -0.1], "largest_force_left_eV_per_A": 0.03}}, "top": {"r²SCAN+rVV10": {"a_A": 3.232, "c_A": 4.77, "c_over_a": 1.476, "mean_u": 0.5, "least_and_most_buckling_of_a_column_A": [0.0, 0.0], "volume_per_cation_site_A3": 21.57, "by_element": {"Zn": {"coordination": 3.2, "bond_A": 1.879, "bader_charge_e": 1.3}, "Mg": {"coordination": 4.0, "bond_A": 1.922, "bader_charge_e": 1.74}, "O": {"coordination": 3.3, "bond_A": 1.886, "bader_charge_e": -1.37}}, "mean_stress_in_the_plane_GPa": -20.8}, "gap_eV": {"r²SCAN+rVV10": 1.89, "HSE06": 3.3}}}}, "lowest_free_path_found": {"search": "PET-MAD relaxed 10 paths, towards 1 reversed state. The one that was kept, by its r²SCAN+rVV10 top, began as the route by the layered hexagonal structure, taken by single columns. It has 21 high summits in PET-MAD, of which r²SCAN+rVV10 refined 1.", "barrier_meV_per_formula_unit": {"r²SCAN+rVV10": 64.1, "r²SCAN": 58.7, "PBEsol": 57.1, "LDA": 64.4, "HSE06": 54.5}, "r²SCAN+rVV10": {"barrier_eV_per_cell": 3.08, "barrier_over_the_lowest_uniform_one": 0.28, "columns_at_the_top": {"under a fifth of the way": 15, "on their way": 1, "over four fifths of the way": 8}}, "top": {"r²SCAN+rVV10": {"a_A": 3.232, "c_A": 5.268, "c_over_a": 1.63, "mean_u": 0.462, "least_and_most_buckling_of_a_column_A": [-0.65, 0.67], "volume_per_cation_site_A3": 23.82, "by_element": {"Zn": {"coordination": 3.9, "bond_A": 1.961, "bader_charge_e": 1.28}, "Mg": {"coordination": 4.0, "bond_A": 1.949, "bader_charge_e": 1.74}, "O": {"coordination": 3.9, "bond_A": 1.959, "bader_charge_e": -1.36}}, "mean_stress_in_the_plane_GPa": -1.4}, "gap_eV": {"r²SCAN+rVV10": 1.62, "HSE06": 2.97}}}, "changes": {"from": "ZnO with Mg on 16.7% of the cation sites, stress-free", "the barrier to uniform reversal by the layered hexagonal structure, in meV per formula unit": {"r²SCAN+rVV10": 148.3, "r²SCAN": 137.7, "PBEsol": 131.8, "LDA": 150.4, "HSE06": 161.0, "methods_agree_on_the_sign": "yes"}, "the barrier on the lowest free path found, in meV per formula unit": {"r²SCAN+rVV10": 1.6, "r²SCAN": 1.0, "PBEsol": 1.1, "LDA": 1.5, "HSE06": 2.8, "methods_agree_on_the_sign": "too close to tell"}, "the polarisation that reverses by the layered hexagonal structure, in μC/cm²": {"r²SCAN+rVV10": 0.0, "r²SCAN": 0.0, "PBEsol": 0.0, "LDA": -0.1, "methods_agree_on_the_sign": "too close to tell"}}, "r²SCAN+rVV10_structure_at_the_top_by_the_layered_hexagonal_structure": {"cell_A": [[9.695, 0.0, 0.0], [0.0, 11.195, 0.0], [0.0, 0.0, 9.54]], "fractional_positions": {"Zn": "0.9999 0.0001 0.9696; 0.1666 0.2492 0.9706; 0.9997 0.1670 0.2199; 0.1682 0.4171 0.2248; 0.9993 0.0002 0.4705; 0.1663 0.2498 0.4710; 0.9988 0.1684 0.7201; 0.1690 0.4168 0.7186; 0.0012 0.4992 0.9732; 0.1661 0.7509 0.9704; 0.0002 0.6674 0.2198; 0.1668 0.9166 0.2233; 0.9999 0.4991 0.4689; 0.1646 0.7507 0.4712; 0.0002 0.6663 0.7215; 0.1656 0.9173 0.7177; 0.3335 0.0001 0.9704; 0.4999 0.2507 0.9660; 0.3331 0.1664 0.2230; 0.5002 0.4161 0.2214; 0.5003 0.2503 0.4729; 0.3333 0.1654 0.7183; 0.3341 0.4983 0.9696; 0.4995 0.7502 0.9743; 0.4998 0.9164 0.2198; 0.5005 0.7509 0.4673; 0.5005 0.9163 0.7201; 0.8326 0.2509 0.9719; 0.6663 0.1659 0.2159; 0.6673 0.9998 0.4698; 0.8324 0.2504 0.4662; 0.6669 0.1660 0.7222; 0.8335 0.4181 0.7200; 0.6665 0.5000 0.9736; 0.8338 0.7494 0.9717; 0.8337 0.9168 0.2167; 0.6666 0.4998 0.4667; 0.8330 0.7498 0.4678; 0.6663 0.6673 0.7204; 0.8336 0.9161 0.7229", "Mg": "0.3338 0.0000 0.4702; 0.5010 0.4166 0.7176; 0.3323 0.6661 0.2248; 0.3343 0.4991 0.4754; 0.3325 0.6675 0.7183; 0.6664 0.9998 0.9687; 0.8334 0.4166 0.2196; 0.6658 0.6673 0.2199", "O": "0.0002 0.0007 0.2198; 0.1662 0.2501 0.2136; 0.9998 0.1670 0.4750; 0.1656 0.4157 0.4707; 0.9994 0.0010 0.7203; 0.1676 0.2498 0.7279; 0.9984 0.1671 0.9650; 0.1690 0.4168 0.9728; 0.0020 0.5012 0.2179; 0.1668 0.7499 0.2142; 0.9998 0.6655 0.4782; 0.1650 0.9163 0.4687; 0.0002 0.4981 0.7242; 0.1670 0.7511 0.7274; 0.9996 0.6660 0.9630; 0.1681 0.9183 0.9723; 0.3342 0.9997 0.2432; 0.4998 0.2509 0.2163; 0.3332 0.1685 0.4666; 0.5031 0.4160 0.4931; 0.3331 0.9992 0.6974; 0.4997 0.2480 0.7225; 0.3340 0.1651 0.9746; 0.4993 0.4179 0.9458; 0.3362 0.4993 0.2437; 0.4973 0.7506 0.2185; 0.3324 0.6683 0.4701; 0.5032 0.9170 0.4747; 0.3332 0.5020 0.7013; 0.5005 0.7487 0.7231; 0.3330 0.6638 0.9729; 0.4970 0.9165 0.9652; 0.6659 0.9991 0.1969; 0.8331 0.2484 0.2250; 0.6659 0.1649 0.4679; 0.8330 0.4175 0.4488; 0.6672 0.9998 0.7416; 0.8317 0.2527 0.7131; 0.6669 0.1682 0.9702; 0.8337 0.4168 0.9908; 0.6639 0.4990 0.2159; 0.8347 0.7506 0.2255; 0.6658 0.6660 0.4497; 0.8320 0.9173 0.4709; 0.6697 0.5020 0.7243; 0.8318 0.7493 0.7139; 0.6669 0.6673 0.9906; 0.8346 0.9151 0.9686"}}, "run_times": ["one route's r²SCAN+rVV10 relaxations and elastic bands in our DFT code, with starts and steps from PET-MAD (96 atoms): 390 s on 8 vCPUs (AMD EPYC).", "a search for paths with PET-MAD, and its r²SCAN+rVV10 saddles in our DFT code, 2 runs (96 atoms): 1,335 to 2,417 s each on 16 vCPUs (AMD EPYC).", "r²SCAN+rVV10 single points in our DFT code, with a search for lower electronic states and Bader charges (96 atoms): 580 s on 8 vCPUs (Intel Xeon).", "the phases, bands and saddle relaxed again in r²SCAN, in our DFT code, with steps from PET-MAD (96 atoms): 819 s on 8 vCPUs (Intel Xeon).", "r²SCAN single points in our DFT code, with a search for lower electronic states (96 atoms): 200 s on 8 vCPUs (Intel Xeon).", "the phases, bands and saddle relaxed again in PBEsol, in our DFT code, with steps from PET-MAD (96 atoms): 922 s on 8 vCPUs (Intel Xeon).", "PBEsol single points in our DFT code, with a search for lower electronic states (96 atoms): 68 s on 8 vCPUs (AMD EPYC).", "the phases, bands and saddle relaxed again in LDA, in our DFT code, with steps from PET-MAD (96 atoms): 499 s on 8 vCPUs (Intel Xeon).", "LDA single points in our DFT code, with a search for lower electronic states (96 atoms): 64 s on 8 vCPUs (AMD EPYC).", "HSE06 single points in our DFT code, with a search for lower electronic states (96 atoms): 1,512 s on 16 vCPUs (Intel Xeon).", "r²SCAN+rVV10 single points in our DFT code, with a search for lower electronic states and Berry phases (96 atoms): 82 s on 16 vCPUs (AMD EPYC).", "r²SCAN single points in our DFT code, with a search for lower electronic states and Berry phases (96 atoms): 172 s on 8 vCPUs (AMD EPYC).", "PBEsol single points in our DFT code, with a search for lower electronic states and Berry phases (96 atoms): 175 s on 8 vCPUs (Intel Xeon).", "LDA single points in our DFT code, with a search for lower electronic states and Berry phases (96 atoms): 163 s on 8 vCPUs (Intel Xeon)."]}